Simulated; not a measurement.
{"formula": "Ba2MgRhO6", "space_group": "Fm-3m", "property": "orbital make-up of the electronic states", "method": {"name": "r²SCAN, with Löwdin's projections of the states", "program": "our DFT code", "known_error": "In our tests on 61 crystals, our DFT code and VASP agreed within 0.05 eV on a centre and 1 point on a share nine times in ten, but another choice of orbitals often changes a share by 10 to 60% of itself, and typically moves a centre by 0.1 eV, or by 0.3 for an early metal's d and 0.7 for a metal's p."}, "notes": ["Our DFT code projects the states on free atoms' orbitals, made orthogonal by Löwdin's method, and our own script averages over energy, so counts and shares are approximate.", "A shell's centre is the mean energy of the middle 80% of its filled states, over all its element's atoms, and its marks are the means around their 10% and 90% points. Its count includes its share of the bonds, so a formally empty shell has one too.", "What a shell has below the lowest energy that is counted, as in the 2s bands of N, O and F, is left out, so its count can be short.", "Energies are from the valence-band top, and states are counted down to −12 eV, or −17 for Ba 5p. A shell may have gaps between its marks, so its centre is a mean and needn't be a level. Weight in a distant band can pull a mark far out, and the centre too.", "The shares of the highest filled and the lowest empty state are means over any states that are degenerate with them. Those within 0.3 eV can differ, since a flatter band nearby can outweigh that state.", "The rest of the states lies in shells that aren't named, such as most elements' outer s, or in no orbital, as between the atoms. Most metals' empty p shells aren't projected on, so their neighbours' counts and shares take in part of that weight.", "The empty d shell of Ba is projected on for the shares, and not for the counts.", "The d shell of Ba is wide enough to take in part of the neighbours' states, so its weight in the filled states can be too high.", "These states are calculated without spin–orbit coupling, which would split Ba 5p.", "The remaining notes are on the crystal's structure and ground state.", "r²SCAN can choose the wrong magnetic order, or give one to a crystal that really has none."], "caution": "The crystal's structure or ground state is in some doubt; see the notes after the results.", "structure": {"cell": {"a": 8.064}, "sites": [["Ba", "8c", 0.25, 0.25, 0.25], ["Mg", "4a", 0, 0, 0], ["Rh", "4b", 0.5, 0.5, 0.5], ["O", "24e", 0.2598, 0, 0]], "relaxed_in": "r²SCAN", "starting_structure": "a calculated one from the Alexandria database"}, "values": {"filled_shells": {"Ba 5p": {"electrons_per_atom": 5.9, "centre_eV": -10.35, "lower_mark_eV": -10.7, "upper_mark_eV": -8.9}, "Rh 4d": {"electrons_per_atom": 6.5, "centre_eV": -4.82, "lower_mark_eV": -6.0, "upper_mark_eV": -1.2}, "O 2p": {"electrons_per_atom": 5.1, "centre_eV": -2.12, "lower_mark_eV": -5.2, "upper_mark_eV": -0.5}}, "shares_within_0.3_eV_of_the_valence_band_top_percent": {"O 2p": 83, "Rh 4d": 13, "Ba 5d": 2, "the rest": 3}, "shares_within_0.3_eV_of_the_conduction_band_bottom_percent": {"O 2p": 49, "Rh 4d": 42, "Ba 5d": 5, "the rest": 4}, "shares_of_the_highest_filled_state_percent": {"O 2p": 98, "Ba 5d": 1, "the rest": 1}, "shares_of_the_lowest_empty_state_percent": {"Rh 4d": 47, "O 2p": 41, "Ba 5d": 7, "the rest": 5}}, "ground_state": {"method": "r²SCAN", "program": "our DFT code", "energy_above_hull_meV_per_atom": 0, "magnetic_order": "antiferromagnetic"}, "notes_on_the_results": {"notes": ["The highest energy at which Ba 5p holds most of the states is −10.02 eV, and the next band begins 3.50 eV above that.", "The remaining notes are on the crystal's structure and ground state.", "Without a U, the gap in r²SCAN of a compound with moments on an open d shell can be several times too narrow.", "The ground state leaves out spin–orbit coupling, which is strong on Rh, and can change or remove the moments, and with them the order and any gap."]}, "run_times": {"this_property": ["Our DFT code, r²SCAN single point with density of states, 2 runs (20 atoms, 100 k-points, 700-point k-mesh for the density of states, spin-polarised): 46 s each on 16 vCPUs (AMD EPYC).", "Of these, the runs added for the analysis of the shells (methods run: r²SCAN) used 12 vCPU-minutes.", "Of these, the runs added for the analysis of the band edges (methods run: r²SCAN) used 12 vCPU-minutes.", "A calculation may also rest on runs that weren't added for it."]}}